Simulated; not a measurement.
{"formula": "Na5CoO2S", "space_group": "P4/mmm", "property": "surface energy and band edges", "of": {"face": "(1 0 1)", "termination": "half a plane of Na, with 2 Na at 0.99 Å beneath it as cut"}, "method": {"name": "r²SCAN on a slab, with HSE06 for the band edges that are marked so", "program": "dft"}, "notes": ["The cut leaves half of one plane on each side, and a face that ends in a whole plane can have very different values.", "The cut breaks 9.6 Na–S (3.02 to 3.22 Å) and 7.2 Na–O (2.24 to 2.29 Å) bonds per nm², for the two new faces together.", "The slab is bare and stoichiometric. A learned potential (PET-OMat) chose its cut and starting positions, from which r²SCAN relaxed it, with its middle held.", "The remaining notes are on the crystal's structure and ground state.", "r²SCAN can choose the wrong magnetic order, or give one to a crystal that really has none.", "r²SCAN puts the magnetic metals Cr, Fe and Co too low in energy beside many of their compounds, so this crystal's energy above the hull may be too high."], "caution": "Some of these results are doubtful; see the notes after them.", "values": {"surface_energy_J_per_m2": null, "ionisation_energy_eV": null, "electron_affinity_eV": null}, "structure": {"cell": {"a": 4.558, "c": 7.973}, "sites": [["Na", "1a", 0, 0, 0], ["Na", "4i", 0, 0.5, 0.2479], ["Co", "1b", 0, 0, 0.5], ["O", "2g", 0, 0, 0.2815], ["S", "1c", 0.5, 0.5, 0]], "relaxed_in": "r²SCAN", "starting_structure": "a measured one from the Crystallography Open Database", "slab": {"atoms": 90, "thickness_A": 19.8, "surface_cell": {"a": 9.12, "b": 9.18, "gamma": 90.0}}}, "ground_state": {"method": "r²SCAN", "program": "dft", "energy_above_hull_meV_per_atom": 6, "magnetic_order": "antiferromagnetic"}, "notes_on_the_results": {"notes": ["Those differ slightly, which adds to the error of any difference between the runs, and can by itself fail a check.", "The slab, or the cell that it's set against, may not have kept the crystal's state of spins and orbitals. So its figures are unreliable, and none is given as a value.", "The remaining notes are on the crystal's structure and ground state.", "Without a U, the gap in r²SCAN of a compound with moments on an open d shell can be several times too narrow."], "on_the_method": {"known_error": "None applies, since it gives no value."}}, "run_times": {"this_property": ["The learned potential PET-OMat, first guess at the structure, which DFT may not use (18 atoms): 10 s on 4 vCPUs (AMD EPYC).", "The learned potential PET-OMat, screening and relaxations of candidate slabs, 4 runs: from 79 s (at most 96 atoms, 1 face) to 4.1 min (at most 96 atoms, 10 faces) on 16 vCPUs, summing to 10 min.", "r²SCAN single point, 18 runs (spin-polarised): from 14 s (18 atoms, 128 k-points) to 25 min (144 atoms, 9 k-points, cell with vacuum) on 16 vCPUs, summing to 1.8 h.", "r²SCAN single point, 2 runs (18 atoms, spin-polarised): 41 s (54 k-points) and 2.4 min (63 k-points) on 4 vCPUs (Intel Xeon).", "r²SCAN single point, 4 runs (spin-polarised, cell with vacuum): from 13 min (90 atoms, 24 k-points) to 2.6 h (144 atoms, 24 k-points) on 32 vCPUs, summing to 3.8 h.", "r²SCAN relaxation in a fixed cell, 5 runs (spin-polarised, cell with vacuum): from 35 s (54 atoms, 4 k-points, 4 steps) to 11 min (90 atoms, 2 k-points, 6 steps) on 16 vCPUs, summing to 18 min.", "r²SCAN relaxation in a fixed cell (144 atoms, 12 k-points, spin-polarised, cell with vacuum, 7 steps): 90 min on 32 vCPUs (Intel Xeon).", "r²SCAN single point with band energies, 2 runs (90 atoms, 16 k-points, spin-polarised, cell with vacuum): 2.4 min (bands at 10 k-points) and 8.9 min (bands at 12 k-points) on 16 vCPUs (Intel Xeon).", "r²SCAN single point with band energies (18 atoms, 32 k-points, bands at 1 k-point, spin-polarised): 15 s on 4 vCPUs (Intel Xeon).", "HSE06 single point, 3 runs (spin-polarised): from 27 s (18 atoms, 32 k-points) to 5.2 min (54 atoms, 4 k-points, cell with vacuum) on 16 vCPUs (Intel Xeon), summing to 9.6 min.", "HSE06 single point (90 atoms, 6 k-points, spin-polarised, cell with vacuum): 31 min on 32 vCPUs (Intel Xeon).", "r²SCAN relaxation in a fixed cell, with its SCF unconverged (90 atoms, 12 k-points, spin-polarised, cell with vacuum): 3.5 h on 16 vCPUs (Intel Xeon).", "r²SCAN relaxation in a fixed cell (90 atoms, 12 k-points, spin-polarised, cell with vacuum, 4 steps): 2.6 h on 32 vCPUs (Intel Xeon).", "Together these used 369 vCPU-hours.", "These runs were for 5 cuts of its faces together."]}}